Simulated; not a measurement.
{"formula": "ThHTeBr", "space_group": "R3m", "property": "band gap", "method": {"name": "HSE06, without phonons or spin–orbit coupling, but for the values that name the coupling", "program": "dft", "known_error": "In our tests on 150 semiconductors to which it gave 1 to 4 eV, HSE06 missed the measured gap by 0.3 eV on average, and was up to about 1 eV too narrow in ionic ones."}, "notes": ["HSE06's band edges were sought on its k-mesh, at points where the ground state's bands lie at or near their edges, and where its own levels pointed to a narrower gap. So a place that symmetry doesn't fix is usually taken from those bands, and is only rough.", "The change that spin–orbit coupling makes to the gap is from HSE06 made self-consistent with it.", "In our tests on 16 gaps under 4 eV, HSE06 with the coupling was 0.2 eV narrower than measured on average, and it can be 1 eV narrower in an ionic crystal.", "Coordinates of k are in the reciprocal axes of the conventional cell."], "structure": {"cell": {"a": 4.112, "c": 21.594}, "sites": [["Th", "3a", 0, 0, 0], ["H", "3a", 0, 0, 0.3292], ["Te", "3a", 0, 0, 0.7598], ["Br", "3a", 0, 0, 0.5755]], "relaxed_in": "r²SCAN+rVV10", "starting_structure": "a calculated one from the Alexandria database"}, "values": {"band_gap_eV": 2.58, "gap_type": "indirect", "valence_top_at": "near k = (0.08, 0.08, 0.02)", "conduction_bottom_at": "zone-boundary point k = (0, 0, 1.5)", "least_direct_gap_eV": 2.8, "least_direct_gap_at": "near k = (0.03, 0.07, 1.47)", "band_gap_with_spin_orbit_eV": 2.31, "least_direct_gap_with_spin_orbit_eV": 2.57}, "ground_state": {"method": "r²SCAN+rVV10", "program": "dft", "energy_above_hull_meV_per_atom": 0, "band_gap_eV": 2.22, "band_gap_with_spin_orbit_eV": 2.01, "magnetic_order": "none"}, "run_times": {"this_property": ["HSE06 single point with band energies, 2 runs (4 atoms): 14 s (32 k-points, bands at 3 k-points) and 16 s (108 k-points, bands at 6 k-points) on 16 vCPUs (AMD EPYC).", "HSE06+SOC single point with band energies (4 atoms, 32 k-points, bands at 3 k-points): 42 s on 16 vCPUs (AMD EPYC).", "Together these used 19 vCPU-minutes."]}}